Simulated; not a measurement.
{"formula": "Ti3Se4", "space_group": "P6_3/m", "property": "electron–phonon coupling and superconductivity", "method": {"name": "An attempt at harmonic phonons and their coupling to the electrons by linear response in r²SCAN, without spin–orbit coupling, and then at the isotropic Eliashberg equations, with an assumed μ* of 0.13, the conventional value (arXiv:cond-mat/9604124), which we take at the phonons' root mean square energy", "program": "dft", "known_error": "In our tests on 39 superconductors it gave 0.3 to 5.5 times the measured transition temperature, and typically 1.3 times, on 20 its λ was typically 1.5 times the value inferred from experiment, and a few metals that hardly superconduct, or don't, got transitions of up to 12 K."}, "notes": ["The remaining notes are on the crystal's structure and ground state.", "Without a U, r²SCAN can turn an insulating sulfide or selenide with moments into a metal, as r²SCAN did GaV₄S₈ in our tests, though most such metals had no gap in HSE06 either."], "caution": "Some of these results are doubtful; see the notes after them.", "values": {"electron_phonon_coupling_lambda": null, "superconducting_temperature_K": null}, "structure": {"cell": {"a": 9.889, "c": 3.606}, "sites": [["Ti", "6h", 0.4881, 0.1279, 0.25], ["Se", "2c", "1/3", "2/3", 0.25], ["Se", "6h", 0.3506, 0.3018, 0.25]], "relaxed_in": "r²SCAN", "starting_structure": "a calculated one from the Materials Project"}, "ground_state": {"method": "r²SCAN", "program": "dft", "energy_above_hull_meV_per_atom": 0, "magnetic_order": "ferrimagnetic", "kind_of_order_is_decided_in_this_method": false}, "notes_on_the_results": {"notes": ["No value is given. The ground state has moments, which a run in PBEsol didn't keep, and this calculation is of the crystal without them.", "The run's numbers follow all the same. They may be far off.", "The DFT code relaxed the crystal again in r²SCAN, where its volume is 0.6% smaller. Linear response gave its harmonic phonons and their coupling to the electrons, on a mesh that stands for a supercell 14 Å wide. The electrons' smearing of 0.4 eV, with which the phonons were calculated, can hide a weak charge-density wave. For the sums over the Fermi surface, the phonons and their coupling were interpolated onto a much denser mesh.", "Coupling: λ = 0.20, with 0.30 states per eV per atom at r²SCAN's Fermi level. The density of states is averaged over much less than 0.1 eV, and a mean over that range differs from it. The phonons that couple have a logarithmic mean of 19.8 meV and a root mean square of 23.2 meV, so λ⟨ω²⟩ = 110 meV². That product goes inversely as the mass of the atoms that move, so it weighs light atoms most, and compares the strength of scattering only between crystals of like masses. The highest phonon is 38.9 meV.", "Phonons under 18.6 meV give half of λ. By wavevector, the 36% of the zone that couples most strongly gives half. The three lowest of the 42 branches give 7%. By the atoms that move, Ti gives 0.09 and Se gives 0.12.", "Transition: the isotropic Eliashberg equations give none down to 0.1 K with an assumed repulsion of μ* = 0.13, or even 0.10.", "The coupling makes the electrons 1 + λ = 1.20 times as heavy, and with that their heat capacity over the temperature is γ = 5.95 mJ/(mol K²) per formula unit. The bands alone give a plasma energy of E = 1.7 eV and a Fermi speed of v = 0.28 × 10⁶ m/s, in the mean over directions. With no isotropic transition, no gap, penetration depth or coherence length is given.", "With an eighth of the points on the mesh for the Fermi surface, λ comes out 8% lower. That is usually mostly the coarser mesh's own error, and no error bar. The density of states on the mesh for the Fermi surface is 5% below the converged one, so λ is probably about as much too low. The figure that is given for the states at the Fermi level is the converged one, and not the mesh's. The phonons' own mesh wasn't refined.", "The remaining notes are on the crystal's structure and ground state.", "Only some starts reach its moments, and DFT often gives such a metal moments that the real one lacks, so this one's may not be real.", "In its magnetic order, a distortion strains the crystal by up to 0.3% and shifts atoms by up to 0.02 Å, which is averaged out in the structure that is given."]}, "run_times": {"this_property": ["r²SCAN single point (14 atoms, 63 k-points): 20 s on 4 vCPUs (AMD EPYC).", "r²SCAN single point (14 atoms, 350 k-points): 9 s on 16 vCPUs (AMD EPYC).", "r²SCAN relaxation (14 atoms, 160 k-points, 6 steps): 18 s on 16 vCPUs (AMD EPYC).", "r²SCAN DFPT electron–phonon coupling with its ground state, Boltzmann resistivity and Eliashberg equations, 2 runs (14 atoms, 128 k-points, 16-point q-mesh): 10 h (3,456-point fine k- and q-mesh) and 12 h (8,192-point fine k- and q-mesh) on 60 vCPUs (Intel Xeon).", "Together these used 1335 vCPU-hours."]}}